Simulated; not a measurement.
{"formula": "YCo2AsN", "space_group": "Cmcm", "property": "altermagnetism and spin splitting", "method": {"name": "r²SCAN", "program": "The DFT code and BoltzTraP2 26.3.1", "known_error": "Its classing of a given order agreed with a second analysis for all 137 antiferromagnets in our tests, and r²SCAN overstated the largest splitting by 40% in the one metal that we set against photoemission (Yang et al., arXiv:2405.12575)."}, "notes": ["The remaining notes are on the crystal's structure and ground state.", "r²SCAN can give a metal moments that are too large, or that the real one lacks, and can choose the wrong order.", "r²SCAN puts the magnetic metals Cr, Fe and Co too low in energy beside many of their compounds, so this crystal's energy above the hull may be too high."], "values": {"is_altermagnet": true, "largest_spin_moment_within_a_sphere_μB": 1.1, "wave_type": "d", "mean_splitting_in_the_top_1_eV_of_filled_states_eV": 0.052, "mean_splitting_in_the_bottom_1_eV_of_empty_states_eV": 0.072, "largest_splitting_in_those_filled_states_eV": 0.514, "largest_spin_polarisation_of_a_current_percent": 8, "is_clearly_below_other_sorts_of_order": false, "best_other_order_less_best_altermagnet_meV_per_magnetic_atom": 3.7}, "structure": {"cell": {"a": 3.537, "b": 11.062, "c": 6.804}, "sites": [["Y", "4c", 0, 0.4643, 0.25], ["Co", "8f", 0, 0.1633, 0.0503], ["As", "4c", 0, 0.735, 0.25], ["N", "4a", 0, 0, 0]], "relaxed_in": "r²SCAN", "starting_structure": "a guess, made by putting other elements into another crystal's structure, and relaxing or resizing it with learned potentials"}, "ground_state": {"method": "r²SCAN", "program": "dft", "energy_above_hull_meV_per_atom": 83, "magnetic_order": "antiferromagnetic"}, "notes_on_the_results": {"notes": ["In the calculated order, spins are parallel out to 2.70 Å, and opposed in all of the Co–Co pairs at 2.72 Å and in none at 3.54 Å. The real crystal's pattern can be another.", "It is an altermagnet, of d-wave type. No translation or inversion takes one spin's atoms to the other's, but a twofold rotation does. So the two spins' bands are split, with a sign that changes across two surfaces through Γ. Of the orders that were searched, the best that isn't an altermagnet lies 15 meV per Co higher. That compares the best order of each sort on the structure and k-points of the search's rougher runs, and so leaves out what each gains by relaxing. An order that alternates from cell to cell is no altermagnet. For each of the 5 distinct ways to double the cell, the one that is most like this order was also run, with no atom moved from this order's own relaxed structure. The lowest of those, which alternates across the (001) planes, lies within 4 meV per Co of it, which is too close to rank. The energy that is given for the best other order counts the lowest of the doubled cells too.", "The splittings leave out spin–orbit coupling, and are between each band and the same band of the other spin at its k-point. A mean splitting is over a mesh of 1,009 k-points that is skewed to keep off the planes where symmetry allows no splitting. The largest splitting found in the top 1 eV of the filled states is 0.51 eV, between −0.14 and +0.37 eV from the Fermi level, at a point near k = (0.35, 0.63, 0.4). Bands are paired in order of energy, which understates a splitting where they cross. By BoltzTraP2, at 300 K and with one relaxation time for both spins, a current is polarised by up to 8%, one way roughly along [0 1 2] and the other way roughly along [0 1 −2]. Here k is in the reciprocal axes of the conventional cell."]}, "run_times": {"this_property": ["r²SCAN single point with band energies (10 atoms, 750 k-points, bands at 504 k-points, spin-polarised): 34 s on 16 vCPUs (AMD EPYC).", "BoltzTraP2, band interpolation and Boltzmann transport for one spin (10 atoms, 6 bands, 431 irreducible k-points): 3 s on 16 vCPUs (AMD EPYC).", "r²SCAN single point, 6 runs (spin-polarised): from 20 s (10 atoms, 384 k-points) to 48 s (20 atoms, 192 k-points) on 16 vCPUs (AMD EPYC), summing to 3.6 min.", "Together these used 68 vCPU-minutes."]}}